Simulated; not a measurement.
{"formula": "CeUH2Cl4", "space_group": "P-6m2", "property": "effective masses", "method": {"name": "r²SCAN+rVV10 without spin–orbit coupling or phonons, as the bare bands' conductivity masses, averaged over each edge's carriers at 300 K", "program": "The DFT code and BoltzTraP2 26.3.1", "known_error": "Our tests don't cover masses that fail their checks, or that are from a gap under 0.1 eV."}, "notes": ["Carrier masses, by BoltzTraP2 on the DFT code's bands in r²SCAN+rVV10 without spin–orbit coupling, whose gap is 0.09 eV. They are averaged over the carriers in all of a band edge's valleys at 300 K, with one relaxation time, and over magnetic domains. The figures in these notes are only a guide, and aren't given as values.", "Values are capped at 50 mₑ. A heavier mass is only rough, and the interpolation's noise can make it far too light.", "In reality an actinide's 5f bands are much changed by spin–orbit coupling and by correlation, which are left out, so the figures for any edge that is made of them are only a rough guide.", "The remaining notes are on the crystal's structure and ground state.", "r²SCAN leaves the 4f electron of trivalent Ce at the Fermi level, which can make an insulator a metal. A partly filled 4f shell has several states in r²SCAN, and a calculation can end in one that is up to 0.1 eV per atom above the lowest.", "A partly filled 5f shell has several states in r²SCAN, and a calculation can end in one that is up to 0.1 eV per atom above the lowest, with another gap and another ranking of the magnetic orders. In our tests, r²SCAN's volumes for metals with moments on uranium ran from 4% too small to 7% too large.", "r²SCAN puts the filled 5f levels of uranium too high and the empty ones too low, so the real gap may be much wider than r²SCAN's, as it was by 1.5 to 2 eV in our tests of three dioxides.", "The ground state's two gaps alone don't show whether spin–orbit coupling has inverted the bands.", "r²SCAN+rVV10 can choose the wrong magnetic order, or give one to a crystal that really has none."], "caution": "Some of these results are doubtful; see the notes after them.", "structure": {"cell": {"a": 3.942, "c": 12.875}, "sites": [["Ce", "1a", 0, 0, 0], ["U", "1b", 0, 0, 0.5], ["H", "1c", "1/3", "2/3", 0], ["H", "1f", "2/3", "1/3", 0.5], ["Cl", "2h", "1/3", "2/3", 0.3621], ["Cl", "2i", "2/3", "1/3", 0.1386]], "relaxed_in": "r²SCAN+rVV10", "starting_structure": "a calculated one from the Open Quantum Materials Database"}, "values": {"electron_mass_mₑ": null, "hole_mass_mₑ": null}, "ground_state": {"method": "r²SCAN+rVV10", "program": "dft", "energy_above_hull_meV_per_atom": 37, "magnetic_order": "antiferromagnetic"}, "notes_on_the_results": {"notes": ["Electrons: 16.1 mₑ in the ab plane and over 100000 along c, with a harmonic mean of 24.1. Their density-of-states mass, with all bands and valleys, is 10.8 mₑ. At the edge's own wavevector, the next band of its spin lies 0.19 eV higher. Among the states within 0.1 eV of the edge, that vertical distance falls to about 0.09 eV.", "Holes: 10.3 mₑ in the ab plane and over 100000 along c, with a harmonic mean of 15.4. Their density-of-states mass, with all bands and valleys, is 10.5 mₑ. At the edge's own wavevector, the next band of its spin lies 0.34 eV lower. Among the states within 0.1 eV of the edge, that vertical distance falls to about 0.13 eV.", "The magnetic cell is twice as large as the crystal's primitive cell. That folds the bands, so the next band can be the same one, brought from another wavevector.", "With a gap under 0.1 eV the masses are unsure, since a slight error in the levels could close it, or change a light mass greatly.", "The remaining notes are on the crystal's structure and ground state.", "The ground state's moments on uranium are the spins alone, without the orbital moments that spin–orbit coupling brings. The real moments on uranium, and their order, may be quite different, and in many such metals they vanish.", "In its magnetic order, a distortion strains the crystal by up to 0.2% and shifts atoms by up to 0.01 Å, which is averaged out in the structure that is given."]}, "run_times": {"this_property": ["r²SCAN+rVV10 single point with band energies, 5 runs (16 atoms, 270 k-points, spin-polarised): from 69 s (bands at 1 k-point) to 3.2 min (bands at 320 k-points) on 16 vCPUs (Intel Xeon), summing to 11 min.", "BoltzTraP2, band interpolation and Boltzmann transport (16 atoms, 12 bands, 102 irreducible k-points): 4 s on 4 vCPUs (AMD EPYC).", "Together these used 3.0 vCPU-hours."]}}